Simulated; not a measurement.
{"formula": "CdTiO3", "space_group": "R-3", "property": "elastic stiffness", "method": {"name": "r²SCAN, from the stresses under strains of about 1% with the atoms relaxed, at 0 K", "program": "our DFT code", "known_error": "In our tests of r²SCAN on semiconductors and insulators without moments, the bulk modulus was typically 6% from the measured one (167 crystals), and the shear modulus 4%, mostly too high (57)."}, "notes": ["The constants are the independent ones, in Voigt's notation, with x along a and y in the plane of a and b.", "The first three moduli are a polycrystal's, as Hill's means of Reuss's and Voigt's bounds, and they give the sound speeds and the Debye temperature. The hydrostatic bulk modulus is a single crystal's, in the limit of zero pressure. The minimum conductivity is Cahill's estimate of what vibrations alone would carry in the same solid fully disordered, at high temperature, and isn't the crystal's.", "An elastically stable crystal can still have unstable vibrations.", "The remaining notes are on the crystal's structure and ground state.", "In a wide-gap oxide of Ti, V, Nb, Ta, Mo or W, the gap in r²SCAN is typically 0 to 15% below the measured edge of absorption, by our tests."], "structure": {"cell": {"a": 5.247, "c": 14.866}, "sites": [["Cd", "6c", 0, 0, 0.1368], ["Ti", "6c", 0, 0, 0.3505], ["O", "18f", 0.0112, 0.3896, 0.9259]], "relaxed_in": "r²SCAN", "starting_structure": "a calculated one from the Materials Project"}, "values": {"bulk_modulus_GPa": 171, "shear_modulus_GPa": 56.7, "young_modulus_GPa": 153, "poisson_ratio": 0.35, "elastically_stable": true, "elastic_constants_GPa": {"C11": 302, "C12": 158, "C13": 109, "C33": 222, "C44": 42.5, "C14": 10.6, "C15": 13.3}, "density_g_per_cm3": 5.85, "hydrostatic_bulk_modulus_GPa": 167, "bulk_modulus_bounds_GPa": [167, 175], "shear_modulus_bounds_GPa": [52.0, 61.4], "universal_anisotropy_index": 0.95, "bulk_over_shear_modulus": 3.02, "young_moduli_along_x_y_z_GPa": [190, 190, 171], "linear_compressibilities_along_x_y_z_per_TPa": [1.45, 1.45, 3.09], "longitudinal_sound_speed_km_per_s": 6.49, "transverse_sound_speed_km_per_s": 3.11, "mean_sound_speed_km_per_s": 3.5, "debye_temperature_K": 457, "minimum_lattice_thermal_conductivity_W_per_m_K": 1.4}, "measured": ["Measured on CdTiO3 (perovskite, Pnma): bulk modulus 212 GPa (adiabatic aggregate value).", "Measured on CdTiO3 (phase not stated): bulk modulus 214 GPa.", "Measured on CdTiO3 (perovskite, Pnma): bulk modulus 212 GPa (isotropic aggregate).", "Measured: density 5.8 g/cm³ (ilmenite).", "Measured: longitudinal speed of sound 6.49 km/s (ilmenite structure, polycrystal).", "Measured on CdTiO3 (perovskite, Pnma): shear modulus 98 GPa (isotropic aggregate).", "Measured on CdTiO3 (perovskite, Pnma): shear modulus 98 GPa (isotropic aggregate value).", "Measured: transverse speed of sound 3.23 km/s (ilmenite structure, polycrystal)."], "ground_state": {"method": "r²SCAN", "program": "our DFT code", "energy_above_hull_meV_per_atom": 0, "magnetic_order": "none"}, "repeats": [{"of": "small strains", "report": ["VASP relaxed and strained the crystal again, in r²SCAN.", "Elastic constants in GPa (atoms relaxed under strains of about 1%, x along a and y in the plane of a and b): C₁₁ = 307, C₁₂ = 163, C₁₃ = 117, C₃₃ = 232, C₄₄ = 42.0, C₁₄ = 10.8, C₁₅ = 13.0.", "A polycrystal, by Hill's mean: bulk modulus 179 GPa, shear modulus 56.5 GPa, Young's modulus 153 GPa, Poisson's ratio 0.36."], "run_times": {"this_calculation": ["The learned potential PET-OMat, finite-difference Hessian to precondition DFT's relaxation, 5 runs (10 atoms): 8 to 11 s each on 4 vCPUs (AMD EPYC), summing to 50 s."]}}], "run_times": {"this_property": ["Our DFT code, r²SCAN relaxation in a fixed cell for the elastic constants, 4 runs (10 atoms, 196 k-points, 5 steps): 29 to 68 s each on 4 vCPUs (Intel Xeon), summing to 2.9 min."]}}